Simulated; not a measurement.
{"formula": "Sc2IrPd", "space_group": "P4/mmm", "property": "electric field gradients and quadrupole couplings", "method": {"name": "r²SCAN", "program": "our DFT code", "known_error": "These runs use's own PAW data, which differ from the ground state's."}, "notes": ["The gradients are for atoms at rest. Vzz is the tensor's principal value of largest size. A coupling is the size of eQVzz/h, for the isotope's tabulated quadrupole moment Q (Stone, IAEA, INDC(NDS)-0833, 2021).", "Spin–orbit coupling is left out, which can move the gradients at and beside Ir. In our tests it moved some heavy elements' by next to nothing, and Bi's in Bi₂Se₃ by over half."], "caution": "Some of these results are doubtful; see the notes after them.", "values": {"sites": {"Sc": {"Vzz_1e21_V_per_m2": -0.68, "asymmetry": 0.0, "isotope": "45Sc", "quadrupole_coupling_size_MHz": 3.6, "highest_NQR_line_MHz": 0.77}, "Ir": {"Vzz_1e21_V_per_m2": 5.32, "asymmetry": 0.0, "Vzz_axis": "along c", "isotope": "191Ir", "quadrupole_coupling_size_MHz": 105, "highest_NQR_line_MHz": 52.5}, "Pd": {"Vzz_1e21_V_per_m2": 0.35, "asymmetry": 0.0, "isotope": "105Pd", "quadrupole_coupling_size_MHz": 5.61, "highest_NQR_line_MHz": 1.68}}}, "structure": {"cell": {"a": 3.181, "c": 6.799}, "sites": [["Sc", "2g", 0, 0, 0.2427], ["Ir", "1c", 0.5, 0.5, 0], ["Pd", "1d", 0.5, 0.5, 0.5]], "relaxed_in": "r²SCAN", "starting_structure": "a calculated one from the Open Quantum Materials Database"}, "ground_state": {"method": "r²SCAN", "program": "our DFT code", "energy_above_hull_meV_per_atom": 17, "magnetic_order": "none"}, "notes_on_the_results": {"notes": ["By Löwdin's projections in our DFT code, Ir's d orbitals hold 8.12 electrons, and dxy + dx²−y² − (dxz + dyz)/2 − dz² is −0.08, with z along the axis of Vzz. These counts move charge from anions to cations, so they compare only between sites with like neighbours, and to about 0.03 electron. A positive imbalance makes Vzz more positive, but uneven p orbitals, which aren't counted, often outweigh it.", "The gradient at Pd is what is left of large parts that cancel. In our repeats of gradients over 0.3 × 10²¹ V/m² that passed our other checks, our DFT code's and VASP's sizes differed by over a quarter at 3 of 36 sites of Pd.", "The gradient at Ir is less sure than the known error says.", "At Sc and Pd, a coarser mesh of k-points may change the gradient by up to a quarter, or by 0.04 × 10²¹ V/m² where it is small.", "The remaining notes are on the crystal's structure and ground state.", "The crystal lies 17 meV per atom above another structure of this formula, one from the Materials Project in space group Fm-3m."]}, "run_times": {"this_property": ["Our DFT code, r²SCAN single point with electric field gradients (4 atoms, 14,256 k-points): 2.4 min on 4 vCPUs (Intel Xeon).", "Our DFT code, r²SCAN single point with electric field gradients on a coarser k-mesh as a check (4 atoms, 5,776 k-points): 57 s on 4 vCPUs (Intel Xeon).", "Our DFT code, r²SCAN single point (4 atoms, 3,072 k-points): 36 s on 4 vCPUs (Intel Xeon).", "Together these used 16 vCPU-minutes."]}}